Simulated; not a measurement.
{"formula": "Y2Co2Si2C", "space_group": "C2/m", "property": "orbital make-up of the electronic states", "method": {"name": "r²SCAN, with Löwdin's projections of the states", "program": "our DFT code", "known_error": "In our tests on 61 crystals, our DFT code and VASP agreed within 0.05 eV on a centre and 1 point on a share nine times in ten, but another choice of orbitals often changes a share by 10 to 60% of itself, and typically moves a centre by 0.1 eV, or by 0.3 for an early metal's d and 0.7 for a metal's p."}, "notes": ["Our DFT code projects the states on free atoms' orbitals, made orthogonal by Löwdin's method, and our own script averages over energy, so counts and shares are approximate.", "A shell's centre is the mean energy of the middle 80% of its filled states, over all its element's atoms, and its marks are the means around their 10% and 90% points. Its count includes its share of the bonds, so a formally empty shell has one too.", "Energies are from the Fermi level, and states are counted down to −12 eV, or −17 for Y 4d, Si 3p and C 2p. A shell may have gaps between its marks, so its centre is a mean and needn't be a level. Weight in a distant band can pull a mark far out, and the centre too.", "Densities of states are of both spins, and are converged to about 5%, except beside narrow peaks and in dips. Those at the Fermi level are averaged over about 0.1 eV, so beside a steep edge they take in its tail.", "The rest of the states lies in shells that aren't named, such as most elements' outer s, or in no orbital, as between the atoms. Most metals' empty p shells aren't projected on, so their neighbours' counts and shares take in part of that weight.", "The d shell of Y is wide enough to take in part of the neighbours' states, so its weight in the filled states and at the Fermi level can be too high.", "The remaining notes are on the crystal's structure and ground state.", "r²SCAN can give a metal moments that are too large, or that the real one lacks, and can choose the wrong order."], "structure": {"cell": {"a": 10.583, "b": 3.884, "c": 6.789, "beta": 129.98}, "sites": [["Y", "4i", 0.438, 0, 0.703], ["Co", "4i", 0.1983, 0, 0.089], ["Si", "4i", 0.158, 0, 0.7091], ["C", "2a", 0, 0, 0]], "relaxed_in": "r²SCAN", "starting_structure": "a calculated one from the Open Quantum Materials Database"}, "values": {"filled_shells": {"Y 4d": {"electrons_per_atom": 2.2, "centre_eV": null, "lower_mark_eV": null, "upper_mark_eV": -0.4}, "Co 3d": {"electrons_per_atom": 7.8, "centre_eV": -2.57, "lower_mark_eV": -4.6, "upper_mark_eV": -0.9}, "Si 3p": {"electrons_per_atom": 3.0, "centre_eV": -3.36, "lower_mark_eV": -5.8, "upper_mark_eV": -1.2}, "C 2p": {"electrons_per_atom": 3.2, "centre_eV": -4.17, "lower_mark_eV": -5.4, "upper_mark_eV": -1.7}}, "states_at_the_fermi_level_per_eV_per_atom": 0.5, "mean_states_per_eV_per_atom_in_ranges_from_the_fermi_level": {"−1.5 to 0 eV": 0.52, "−0.3 to 0 eV": 0.49, "0 to 0.3 eV": 0.47, "0 to 1.5 eV": 0.52}, "shares_at_the_fermi_level_percent": {"Co 3d": 41, "Y 4d": 33, "Si 3p": 14, "C 2p": 7, "the rest": 6}, "states_at_the_fermi_level_per_eV_per_atom_of_its_element": {"Y 4d": 0.58, "Co 3d": 0.72, "Si 3p": 0.24, "C 2p": 0.24}}, "ground_state": {"method": "r²SCAN", "program": "our DFT code", "energy_above_hull_meV_per_atom": 0, "magnetic_order": "antiferromagnetic"}, "notes_on_the_results": {"notes": ["Part of Y 4d lies far down, among the s bands, which pull its lower mark down to −8.6 eV, and can pull its centre too, which comes out at −3.02 eV, so neither is given as a value.", "Within 1.5 eV of the Fermi level the density of states, per eV and atom and averaged over about 0.1 eV, is highest (0.88) at the lower end of that range. Within 1.5 eV of the Fermi level it is lowest (0.28) at the upper end of that range."]}, "run_times": {"this_property": ["Our DFT code, r²SCAN single point with density of states (14 atoms, 400 k-points, 2,268-point k-mesh for the density of states, spin-polarised): 1.7 min on 16 vCPUs (AMD EPYC)."]}}